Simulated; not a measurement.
{"formula": "C13H9NO4", "space_group": "P-1", "property": "band gap under pressure", "method": {"name": "r²SCAN+rVV10, from cells of slightly less and more volume with the shape and atoms relaxed, at 0 K", "program": "dft", "known_error": "In our tests of r²SCAN on nine mostly stiff crystals without moments, the gap's dE/d ln V was on average 1.0 eV from the measured one and its dE/dP 7 meV per GPa, though a soft crystal's error per GPa can be many times that."}, "notes": ["Its molecules, chains or layers are only weakly bound to one another, so the modulus, and any slope per GPa, is rough."], "caution": "The crystal's structure or ground state is in some doubt; see the notes after the results.", "structure": {"cell": {"a": 6.867, "b": 8.591, "c": 9.353, "alpha": 68.68, "beta": 79.23, "gamma": 75.98}, "sites": [["C", "2i", 0.0145, 0.3533, 0.2248], ["C", "2i", 0.0164, 0.7728, 0.4527], ["C", "2i", 0.0303, 0.8393, 0.2908], ["C", "2i", 0.1354, 0.3237, 0.4618], ["C", "2i", 0.1355, 0.7384, 0.6934], ["C", "2i", 0.1493, 0.3841, 0.3017], ["C", "2i", 0.1544, 0.8053, 0.5283], ["C", "2i", 0.1708, 0.9369, 0.2049], ["C", "2i", 0.2356, 0.29, 0.7041], ["C", "2i", 0.2613, 0.3551, 0.5482], ["C", "2i", 0.2691, 0.6997, 0.9227], ["C", "2i", 0.2998, 0.9035, 0.4405], ["C", "2i", 0.3056, 0.9685, 0.2821], ["H", "2i", 0.0327, 0.3964, 0.1001], ["H", "2i", 0.1244, 0.7439, 0.9813], ["H", "2i", 0.1755, 0.9899, 0.0803], ["H", "2i", 0.2665, 0.4553, 0.2371], ["H", "2i", 0.2995, 0.5609, 0.9561], ["H", "2i", 0.3758, 0.4314, 0.4919], ["H", "2i", 0.3904, 0.74, 0.952], ["H", "2i", 0.4046, 0.9271, 0.4996], ["H", "2i", 0.4151, 0.0467, 0.2144], ["O", "2i", 0.1007, 0.1903, 0.7882], ["O", "2i", 0.2696, 0.7739, 0.7587], ["O", "2i", 0.3158, 0.2562, 0.9403], ["O", "2i", 0.4779, 0.4129, 0.7356], ["N", "2i", 0.35, 0.3214, 0.7982]], "relaxed_in": "r²SCAN+rVV10", "starting_structure": "a measured one from the Crystallography Open Database"}, "values": {"gap_slope_with_pressure_meV_per_GPa": -114, "gap_slope_with_log_volume_eV": 1.64, "least_direct_gap_slope_with_log_volume_eV": 1.38, "hydrostatic_bulk_modulus_GPa": 14.4}, "ground_state": {"method": "r²SCAN+rVV10", "program": "dft", "energy_above_hull_meV_per_atom": 372, "band_gap_eV": 1.05, "magnetic_order": "none"}, "notes_on_the_results": {"notes": ["With 2% less and more volume (steps of 0.02 in ln V), and the shape and atoms relaxed, the pressure changes by +0.31 and −0.26 GPa, which is a bulk modulus of 14.4 GPa. Each 1% of volume changes a by 0.29%, b by 0.37% and c by 0.26%, and the angles too.", "The r²SCAN+rVV10 gap changes by −35 meV when squeezed and by +31 meV when stretched, so dE/d ln V is 1.64 eV and dE/dP is −113.8 meV per GPa.", "The least direct gap changes by −28 meV when squeezed and by +27 meV when stretched, so its dE/d ln V is 1.38 eV and its dE/dP is −96.4 meV per GPa.", "The remaining notes are on the crystal's structure and ground state.", "Its volume ends 7% smaller than in the measured structure from which it began. The calculation leaves out thermal and zero-point expansion.", "In our tests on crystals of molecules, so narrow a gap in r²SCAN+rVV10 was typically 25 to 40% narrower than HSE06's, which may itself be too narrow."]}, "run_times": {"this_property": ["r²SCAN+rVV10 relaxation in a fixed cell, 11 runs (54 atoms, 90 k-points): from 20 s (2 steps) to 2.6 min (10 steps) on 16 vCPUs, summing to 16 min.", "r²SCAN+rVV10 single point with band energies, 3 runs (54 atoms, 24 k-points, bands at 80 k-points): 27 to 31 s each on 16 vCPUs (Intel Xeon), summing to 85 s.", "Together these used 4.6 vCPU-hours."]}}